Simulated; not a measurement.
{"formula": "K4Na2BiSb", "space_group": "P-6m2", "property": "spin–orbit splittings at the band edges", "method": {"name": "r²SCAN with spin–orbit coupling", "program": "dft", "known_error": "In our tests on 11 semiconductors with no atom heavier than tellurium, r²SCAN's split-off energies were typically 5% under the measured ones (in Carrier and Wei, arXiv:cond-mat/0403409), while its gaps are usually too narrow, and its spin splittings have had only one test against measurement (Sakano et al., arXiv:1205.3005)."}, "notes": ["The bands, and so the gap, were made self-consistent with spin–orbit coupling, with no atom moved.", "The remaining notes are on the crystal's structure and ground state.", "The ground state's two gaps alone don't show whether spin–orbit coupling has inverted the bands.", "Without spin–orbit coupling, the gap in r²SCAN+rVV10 of a compound of Pb, Bi or Po can be far wider than the real one, as it is in PbTe and Bi₂Te₃.", "With spin–orbit coupling a gap in r²SCAN+rVV10 is usually too narrow, unless the bands are inverted, so it needn't be nearer the real one than the gap without."], "caution": "Some of these results are doubtful; see the notes after them.", "structure": {"cell": {"a": 5.633, "c": 10.993}, "sites": [["K", "2g", 0, 0, 0.3378], ["K", "2h", "1/3", "2/3", 0.1669], ["Na", "1e", "2/3", "1/3", 0], ["Na", "1f", "2/3", "1/3", 0.5], ["Bi", "1a", 0, 0, 0], ["Sb", "1d", "1/3", "2/3", 0.5]], "relaxed_in": "r²SCAN+rVV10", "starting_structure": "a calculated one from the Open Quantum Materials Database"}, "values": {"r²SCAN_gap_without_the_coupling_eV": 0.61, "r²SCAN_gap_with_the_coupling_eV": 0.2, "valence_top_at": "Γ", "conduction_bottom_at": "Γ", "valence_spin_splitting_meV": 0, "valence_spin_splitting_coefficient_α_eV_Å": "under 0.05", "conduction_spin_splitting_meV": 0, "conduction_spin_splitting_coefficient_α_eV_Å": "under 0.05"}, "ground_state": {"method": "r²SCAN+rVV10", "program": "dft", "energy_above_hull_meV_per_atom": 1, "magnetic_order": "none"}, "notes_on_the_results": {"notes": ["In so narrow a gap the coupling may have inverted the bands, which this calculation doesn't check.", "Without the coupling, neither edge is a threefold level that lies clear of the other bands, so no split-off energy is given.", "Spins at the valence edge: the band's two branches lie within 1 meV of each other. Near Γ they have no splitting that is linear in k, or one with a coefficient under 0.05 eV Å.", "Spins at the conduction edge: the band's two branches lie within 1 meV of each other. Near Γ they have no splitting that is linear in k, or one with a coefficient under 0.05 eV Å."]}, "run_times": {"this_property": ["r²SCAN single point, 2 runs (8 atoms): 10 s (48 k-points) and 19 s (196 k-points) on 4 vCPUs (Intel Xeon).", "r²SCAN single point with band energies, 2 runs (8 atoms, 108 k-points): 13 s (bands at 3 k-points) and 34 s (bands at 60 k-points) on 4 vCPUs (Intel Xeon).", "r²SCAN+SOC single point with band energies (8 atoms, 75 k-points, with a search for the band edges over many further k-points): 14 s on 16 vCPUs (AMD EPYC).", "Together these used 8.8 vCPU-minutes."]}}